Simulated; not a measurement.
{"formula": "AuScTe2", "space_group": "P-42_1m", "property": "electric field gradients and quadrupole couplings", "method": {"name": "r²SCAN+rVV10", "program": "dft", "known_error": "These runs use's own PAW data, which differ from the ground state's."}, "notes": ["The gradients are for atoms at rest. Vzz is the tensor's principal value of largest size. A coupling is the size of eQVzz/h, for the isotope's tabulated quadrupole moment Q (Stone, IAEA, INDC(NDS)-0833, 2021).", "Spin–orbit coupling is left out, which can move the gradients at and beside Au and Te. In our tests it moved some heavy elements' by next to nothing, and Bi's in Bi₂Se₃ by over half.", "The remaining notes are on the crystal's structure and ground state.", "The ground state's two gaps alone don't show whether spin–orbit coupling has inverted the bands.", "Without spin–orbit coupling, a narrow gap in r²SCAN+rVV10 of a compound of Sb, Te, Hg or Tl can be too wide as well as too narrow.", "With spin–orbit coupling a gap in r²SCAN+rVV10 is usually too narrow, unless the bands are inverted, so it needn't be nearer the real one than the gap without."], "caution": "Some of these results are doubtful; see the notes after them.", "values": {"sites": {"Au": {"Vzz_1e21_V_per_m2": 6.72, "asymmetry": 0.0, "Vzz_axis": "along c", "isotope": "197Au", "quadrupole_coupling_size_MHz": 88.9, "highest_NQR_line_MHz": 44.5}, "Sc": {"Vzz_1e21_V_per_m2": -1.98, "asymmetry": 0.84, "isotope": "45Sc", "quadrupole_coupling_size_MHz": 10.5, "highest_NQR_line_MHz": 2.09}, "Te": {"Vzz_1e21_V_per_m2": 21.6, "asymmetry": 0.95}}}, "structure": {"cell": {"a": 6.575, "c": 4.742}, "sites": [["Au", "2a", 0, 0, 0], ["Sc", "2c", 0, 0.5, 0.1677], ["Te", "4e", 0.1998, 0.6998, 0.6944]], "relaxed_in": "r²SCAN+rVV10", "starting_structure": "a calculated one from the Alexandria database"}, "ground_state": {"method": "r²SCAN+rVV10", "program": "dft", "energy_above_hull_meV_per_atom": 61, "magnetic_order": "none"}, "notes_on_the_results": {"notes": ["By Löwdin's projections in the DFT code, Au's d orbitals hold 9.76 electrons, and dxy + dx²−y² − (dxz + dyz)/2 − dz² is −0.03, with z along the axis of Vzz. These counts move charge from anions to cations, so they compare only between sites with like neighbours, and to about 0.03 electron. A positive imbalance makes Vzz more positive, but uneven p orbitals, which aren't counted, often outweigh it.", "The gradient at Au is less sure than the known error says. Those of linear gold(I) were 11 to 38% too small, and those of square-planar gold(III) up to 1.9 mm/s off, most of all where the measured one is near zero.", "Where the asymmetry is near 1, Vzz's sign and axis say little."]}, "run_times": {"this_property": ["r²SCAN+rVV10 single point with electric field gradients (8 atoms, 180 k-points): 28 s on 4 vCPUs (Intel Xeon).", "r²SCAN+rVV10 single point (8 atoms, 180 k-points): 27 s on 4 vCPUs (AMD EPYC).", "Together these used 3.7 vCPU-minutes."]}}